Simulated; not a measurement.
{"formula": "LiSrSeCl", "space_group": "R-3m", "property": "electric field gradients and quadrupole couplings", "method": {"name": "r²SCAN+rVV10", "program": "dft", "known_error": "In our tests on 74 crystals, 83 quadrupole couplings of various elements lay typically 10% from the measured ones, and within 25% four times in five, though small ones can be far off."}, "notes": ["The gradients are for atoms at rest. Vzz is the tensor's principal value of largest size. A coupling is the size of eQVzz/h, for the isotope's tabulated quadrupole moment Q (Stone, IAEA, INDC(NDS)-0833, 2021).", "The remaining notes are on the crystal's structure and ground state.", "The gap in r²SCAN+rVV10 is typically 20 to 30% too narrow, by our tests."], "structure": {"cell": {"a": 4.409, "c": 36.225}, "sites": [["Li", "6c", 0, 0, 0.1903], ["Sr", "6c", 0, 0, 0.4028], ["Se", "6c", 0, 0, 0.1197], ["Cl", "6c", 0, 0, 0.3007]], "relaxed_in": "r²SCAN+rVV10", "starting_structure": "a calculated one from the Alexandria database"}, "values": {"sites": {"Li": {"Vzz_1e21_V_per_m2": -0.01, "asymmetry": 0.0, "isotope": "7Li", "quadrupole_coupling_size_MHz": 0.0095, "highest_NQR_line_MHz": 0.0048}, "Sr": {"Vzz_1e21_V_per_m2": 2.34, "asymmetry": 0.0, "isotope": "87Sr", "quadrupole_coupling_size_MHz": 17.3, "highest_NQR_line_MHz": 2.88}, "Se": {"Vzz_1e21_V_per_m2": -1.66, "asymmetry": 0.0}, "Cl": {"Vzz_1e21_V_per_m2": -0.8, "asymmetry": 0.0, "Vzz_axis": "along c", "isotope": "35Cl", "quadrupole_coupling_size_MHz": 1.58, "highest_NQR_line_MHz": 0.79}}}, "ground_state": {"method": "r²SCAN+rVV10", "program": "dft", "energy_above_hull_meV_per_atom": 70, "magnetic_order": "none"}, "notes_on_the_results": {"notes": ["By Löwdin's projections, Cl's p orbital along the axis of Vzz holds 1.83 electrons, and the two across it 1.82 each on average. These counts move charge from anions to cations, so they compare only between sites with like neighbours, and to about 0.03 electron. In our tests an imbalance of under 0.2 electron followed the gradient poorly."]}, "run_times": {"this_property": ["r²SCAN+rVV10 single point with electric field gradients (8 atoms, 196 k-points): 14 s on 4 vCPUs (Intel Xeon).", "r²SCAN+rVV10 single point (8 atoms, 196 k-points): 17 s on 4 vCPUs (Intel Xeon).", "Together these used 2.1 vCPU-minutes."]}}